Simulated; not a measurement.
{"formula": "ZrTi2Ni4Sb4", "space_group": "I-42m", "property": "band gap", "method": {"name": "HSE06, without phonons or spin–orbit coupling, but for the values that name the coupling", "program": "dft", "known_error": "In our tests on eight compounds of Cr, Fe, Co or Ni without moments, HSE06's gap was always wider than the measured one, by 0.5 to 2.3 eV, about as much as it lay above plain r²SCAN's."}, "notes": ["HSE06's band edges were sought on its k-mesh, at points where the ground state's bands lie at or near their edges, and where its own levels pointed to a narrower gap. So a place that symmetry doesn't fix is usually taken from those bands, and is only rough.", "The change that spin–orbit coupling makes to the gap is from HSE06 made self-consistent with it.", "Coordinates of k are in the reciprocal axes of the conventional cell."], "values": {"band_gap_eV": 0.94, "gap_type": "indirect", "valence_top_at": "zone-boundary point k = (0.5, 0.5, 0)", "conduction_bottom_at": "zone-boundary point k = (0, 0, 1)", "least_direct_gap_eV": 1.39, "least_direct_gap_at": "near k = (0.08, 0.08, 0)", "band_gap_with_spin_orbit_eV": 0.91, "least_direct_gap_with_spin_orbit_eV": 1.35}, "structure": {"cell": {"a": 5.954, "c": 11.733}, "sites": [["Zr", "2a", 0, 0, 0], ["Ti", "4d", 0, 0.5, 0.25], ["Ni", "8i", 0.2408, 0.2408, 0.1328], ["Sb", "4c", 0, 0.5, 0], ["Sb", "4e", 0, 0, 0.2635]], "relaxed_in": "r²SCAN", "starting_structure": "a calculated one from the Open Quantum Materials Database"}, "ground_state": {"method": "r²SCAN", "program": "dft", "energy_above_hull_meV_per_atom": 11, "band_gap_eV": 0.84, "band_gap_with_spin_orbit_eV": 0.81, "magnetic_order": "none"}, "run_times": {"this_property": ["HSE06 single point with band energies, 2 runs (11 atoms): 17 s (16 k-points, bands at 1 k-point) and 71 s (75 k-points, bands at 8 k-points) on 16 vCPUs (AMD EPYC).", "HSE06+SOC single point with band energies (11 atoms, 16 k-points, bands at 1 k-point): 3.5 min on 16 vCPUs (AMD EPYC).", "Together these used 80 vCPU-minutes."]}}